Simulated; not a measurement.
{"formula": "MgPd2Bi", "space_group": "P4/mmm", "property": "electric field gradients and quadrupole couplings", "method": {"name": "r²SCAN", "program": "our DFT code", "known_error": "In our tests on 74 crystals, 83 quadrupole couplings of various elements lay typically 10% from the measured ones, and within 25% four times in five, though small ones can be far off."}, "notes": ["The gradients are for atoms at rest. Vzz is the tensor's principal value of largest size. A coupling is the size of eQVzz/h, for the isotope's tabulated quadrupole moment Q (Stone, IAEA, INDC(NDS)-0833, 2021, and for Bi arXiv:2503.19488). The gradients are calculated with harder PAW data than usual, which can change the gradients at elements other than Bi by about a tenth.", "Spin–orbit coupling is left out, which can move the gradients at and beside Bi. In our tests it moved some heavy elements' by next to nothing, and Bi's in Bi₂Se₃ by over half.", "The gradient at Pd is what is left of large parts that cancel. In our repeats of gradients over 0.3 × 10²¹ V/m² that passed our other checks, our DFT code's and VASP's sizes differed by over a quarter at 3 of 36 sites of Pd and 12 of 55 of Pt."], "caution": "Some of these results are doubtful; see the notes after them.", "structure": {"cell": {"a": 3.328, "c": 6.666}, "sites": [["Mg", "1a", 0, 0, 0], ["Pd", "2h", 0.5, 0.5, 0.2198], ["Bi", "1b", 0, 0, 0.5]], "relaxed_in": "r²SCAN", "starting_structure": "a calculated one from the Alexandria database"}, "values": {"sites": {"Mg": {"Vzz_1e21_V_per_m2": 1.2, "asymmetry": 0.0, "isotope": "25Mg", "quadrupole_coupling_size_MHz": 5.77, "highest_NQR_line_MHz": 1.73}, "Pd": {"Vzz_1e21_V_per_m2": -2.77, "asymmetry": 0.0, "isotope": "105Pd", "quadrupole_coupling_size_MHz": 44.3, "highest_NQR_line_MHz": 13.3}, "Bi": {"Vzz_1e21_V_per_m2": -14.4, "asymmetry": 0.0, "Vzz_axis": "along c (towards a neighbouring Mg)", "isotope": "209Bi", "quadrupole_coupling_size_MHz": 147, "highest_NQR_line_MHz": 24.4}}}, "ground_state": {"method": "r²SCAN", "program": "our DFT code", "energy_above_hull_meV_per_atom": 81, "magnetic_order": "none"}, "notes_on_the_results": {"notes": ["By Löwdin's projections, Bi's p orbital along the axis of Vzz holds 1.21 electrons, and the two across it 1.02 each on average. These counts move charge from anions to cations, so they compare only between sites with like neighbours, and to about 0.03 electron. In our tests an imbalance of under 0.2 electron followed the gradient poorly.", "At Mg and Pd, a coarser mesh of k-points may change the gradient by up to a quarter, or by 0.04 × 10²¹ V/m² where it is small.", "The remaining notes are on the crystal's structure and ground state.", "Another structure of this formula, one built by analogy in space group Fm-3m, lies 24 meV per atom below the crystal."]}, "run_times": {"this_property": ["Our DFT code, r²SCAN single point with electric field gradients (4 atoms, 13,750 k-points, 800 eV cutoff): 17 s on 16 vCPUs (AMD EPYC).", "Our DFT code, r²SCAN single point with electric field gradients (4 atoms, 5,202 k-points, 800 eV cutoff): 62 s on 4 vCPUs (Intel Xeon).", "Our DFT code, r²SCAN single point (4 atoms, 2,744 k-points): 19 s on 4 vCPUs (Intel Xeon).", "Together these used 9.9 vCPU-minutes."]}}